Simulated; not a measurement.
{"formula": "MgSiO3", "space_group": "C2/c", "property": "point defect", "of": {"defect": "Si vacancy"}, "method": {"name": "HSE06 supercell at one k-point, with the atoms held where r²SCAN left them after a search in PBEsol, and corrected for its size", "program": "VASP 6.6.1, with our DFT code for the band gap and the permittivities, and pydefect 0.10.1 for the correction", "known_error": "This sort of defect wasn't checked systematically, but donors' levels deeper than 0.1 eV were 0.3 eV from measured ones on average, and anion vacancies' 0.5 eV; it binds localised holes less deeply than our study in r²SCAN, by up to 2 eV in the widest gaps."}, "notes": ["Charges from +2 to −4 were calculated, in a supercell of 80 atoms whose images lie 10.1 Å apart. There, at one mean-value k-point, away from Γ, VASP relaxed 64 defect structures with PBEsol, and then, with r²SCAN, the best at each charge that the defect held. A relaxation stops, often at its first step in the second functional, once it is predicted to gain under 4 meV more in the first or 8 meV in the second, and that gain is counted. One that runs out of steps may have up to 50 meV left. The size correction (after Kumagai and Oba) uses a static permittivity of 6.0 to 7.0 by axis.", "The remaining notes are on the crystal's structure and ground state.", "The gap in r²SCAN is typically 20 to 30% too narrow, by our tests."], "caution": "Some of these results are doubtful; see the notes after them.", "values": {"host_band_gap_eV": 6.58, "stable_charges": null, "transition_levels": [{"charges": "+2/+1", "above_valence_band_eV": 0.47, "below_conduction_band_eV": 6.11}, {"charges": "+1/0", "above_valence_band_eV": 1.19, "below_conduction_band_eV": 5.39}, {"charges": "0/-4", "above_valence_band_eV": null, "below_conduction_band_eV": null}]}, "structure": {"cell": {"a": 10.064, "b": 8.719, "c": 5.309, "beta": 112.5}, "sites": [["Mg", "4e", 0, 0.0976, 0.25], ["Mg", "4e", 0, 0.7378, 0.25], ["Si", "8f", 0.2081, 0.4097, 0.2039], ["O", "8f", 0.1183, 0.0931, 0.6647], ["O", "8f", 0.1222, 0.2521, 0.1579], ["O", "8f", 0.1513, 0.4709, 0.8827]], "relaxed_in": "r²SCAN", "starting_structure": "a calculated one from the Materials Project"}, "ground_state": {"method": "r²SCAN", "program": "our DFT code", "energy_above_hull_meV_per_atom": 7, "magnetic_order": "none"}, "notes_on_the_results": {"notes": ["VASP then ran HSE06 on seven of the defect's structures and on the perfect cell, with the atoms held. Those are the states that were stable in r²SCAN or might become so, and the hybrid hasn't tested any other charge. The valence-band top is the perfect cell's highest level, moved by r²SCAN's step from its k-point to the true top, and the gap of 6.6 eV is HSE06's by our DFT code.", "A hybrid can put a charge's structures and spins in another order than r²SCAN does, and tends to favour bonds between anions. So any other one that r²SCAN had relaxed was to be repeated too, if by r²SCAN's differences of energy it would come within 0.2 eV of being stable in HSE06, or within 0.8 eV where it has more such bonds than r²SCAN's choice. None came so near.", "The level (+2/+1) lies 0.47 eV above the valence-band top and 6.11 eV below the conduction-band bottom. (+1/0) lies 1.19 eV above the valence-band top and 5.39 eV below the conduction-band bottom.", "Counting from the valence-band top, the study from r²SCAN's energies, in the same gap, has (+2/+1) at 0.67 eV; (+1/0) at 1.50 eV; (0/−3) unsettled at 2.67 eV; (−3/−4) at 3.97 eV. That study's energy at a charge of −3 isn't plain r²SCAN's, whose self-interaction tends to spread a carrier. The trapped hole's energy is taken from its orbital, as calculated in the same structure without that carrier.", "At a charge of −4, one Mg atom nearby moves 2.7 Å, into the empty site, and then has 4 O at 1.87 to 1.93 Å. At a charge of 0, one O atom nearby moves 1.6 Å, into the empty site, and then has 2 O at 1.46 Å. At a charge of +1, with one unpaired electron and 75% of the atoms' spin on two O, one O atom nearby moves 1.6 Å, into the empty site, and then has 2 O at 1.38 to 1.46 Å. At a charge of +2, one O atom nearby moves 1.8 Å, into the empty site, and then has 2 O at 1.31 to 1.37 Å, while one other O atom moves 0.9 Å towards the site.", "At a charge of +2, HSE06 leaves a force of 1.5 eV/Å, net of any in the perfect cell, on an atom, so that state might gain up to some tenths of an eV by relaxing. With self-interaction taken out, the study in r²SCAN traps a hole 3.97 eV from the valence-band top, at a charge of −3. Methods can differ by half an eV or more on such a carrier, even on one structure.", "At a charge of 0 at least one starting structure didn't settle, or rearranged the whole cell, and is left out. At a charge of −2 or above, the vacancy's holes can bond the anions around it in many ways. So further starting structures brought those anions together, or moved one towards the empty site. The most promising new structures, if any, were also relaxed in r²SCAN, and count where it finds them clearly lower. A still lower one isn't ruled out.", "At a charge of −4 it has in effect become Mg on Si's site beside a vacancy of Mg. No barrier to that change was calculated, so a plain vacancy may persist, with other levels. Only the nearest neighbours are listed, so longer bonds may be left out.", "The study in r²SCAN has these doubts, which the hybrid hasn't tested. With the Fermi level at the conduction-band bottom, Mg on Si's site and a distant vacancy of Mg together may cost less, so there this vacancy may turn into such a pair.", "In the study in r²SCAN, the last hole at a charge of +2 is bound hardly more deeply, if at all, than one that traps itself in the perfect crystal, which gains 0.91 eV with its self-interaction avoided. So it may belong or pass to the host, and that charge may not be stable. HSE06 often makes so wide a gap too narrow, by a few tenths of an eV or, in the widest, by over 2 eV, so levels may lie further from one edge or both than is given, and one just inside the true gap may be missed.", "Separate calculations, on this crystal or similar ones, suggest that, at a charge of −2, the vacancy may have a lower structure than this search found, in which an atom of another element has left its own site for the empty one. So the values that this is estimated to change most aren't given, and others may be off by some tenths of an eV. The other values and notes are for the structures that were found, which may persist behind a barrier that wasn't calculated.", "The remaining notes are on the crystal's structure and ground state.", "The crystal lies 7 meV per atom above another structure of this formula, a measured one (COD 1548551) in space group P2_1/c."]}, "run_times": {"this_property": ["Our DFT code, r²SCAN single point (20 atoms, 45 k-points): 10 s on 4 vCPUs (AMD EPYC 7R43).", "Our DFT code, HSE06 single point with band energies (20 atoms, 30 k-points, bands at 1 k-point): 41 s on 16 vCPUs (AMD EPYC).", "Our DFT code, r²SCAN single point with band energies (20 atoms, 100 k-points, bands at 4 k-points): 12 s on 4 vCPUs (AMD EPYC).", "Our DFT code, r²SCAN DFPT Γ-point phonons, permittivity and Born charges with their ground state (20 atoms, 45 k-points, further k-points of its own for the field's response): 2.0 min on 4 vCPUs (Intel Xeon Platinum 8488C).", "pydefect, finite-size charge corrections, 73 runs: 2 to 3 s each on 4 vCPUs, summing to 2.8 min.", "Its runs, timed or not, include those on the perfect crystal, and the semilocal search for the defect's structures."]}}